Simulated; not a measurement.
{"formula": "AgInBi", "space_group": "Immm", "property": "electric field gradients and quadrupole couplings", "method": {"name": "r²SCAN+rVV10", "program": "dft", "known_error": "In our tests on 74 crystals, 83 quadrupole couplings of various elements lay typically 10% from the measured ones, and within 25% four times in five, though small ones can be far off."}, "notes": ["The gradients are for atoms at rest. Vzz is the tensor's principal value of largest size. A coupling is the size of eQVzz/h, for the isotope's tabulated quadrupole moment Q (Stone, IAEA, INDC(NDS)-0833, 2021, and for Bi arXiv:2503.19488). The gradients are calculated with harder PAW data than usual, which can change the gradients at elements other than Bi by about a tenth.", "Spin–orbit coupling is left out, which can move the gradients at and beside In and Bi. In our tests it moved some heavy elements' by next to nothing, and Bi's in Bi₂Se₃ by over half."], "caution": "Some of these results are doubtful; see the notes after them.", "values": {"sites": {"Ag": {"Vzz_1e21_V_per_m2": -2.99, "asymmetry": 0.07}, "In": {"Vzz_1e21_V_per_m2": 7.17, "asymmetry": 0.66, "isotope": "115In", "quadrupole_coupling_size_MHz": 134, "highest_NQR_line_MHz": 21.5}, "Bi": {"Vzz_1e21_V_per_m2": 17.7, "asymmetry": 0.14, "Vzz_axis": "along b", "isotope": "209Bi", "quadrupole_coupling_size_MHz": 180, "highest_NQR_line_MHz": 30.0}}}, "structure": {"cell": {"a": 4.179, "b": 5.953, "c": 11.77}, "sites": [["Ag", "4i", 0, 0, 0.3776], ["In", "4g", 0, 0.243, 0], ["Bi", "4j", 0.5, 0, 0.2007]], "relaxed_in": "r²SCAN+rVV10", "starting_structure": "a calculated one from the Alexandria database"}, "ground_state": {"method": "r²SCAN+rVV10", "program": "dft", "energy_above_hull_meV_per_atom": 105, "magnetic_order": "none"}, "notes_on_the_results": {"notes": ["By Löwdin's projections, Bi's p orbital along the axis of Vzz holds 1.06 electrons, and the two across it 1.08 each on average. These counts move charge from anions to cations, so they compare only between sites with like neighbours, and to about 0.03 electron. In our tests an imbalance of under 0.2 electron followed the gradient poorly.", "At Ag and In, a coarser mesh of k-points may change the gradient by up to a quarter, or by 0.04 × 10²¹ V/m² where it is small."]}, "run_times": {"this_property": ["r²SCAN+rVV10 single point with electric field gradients, 2 runs (6 atoms, 800 eV cutoff): 27 s (1,280 k-points) and 44 s (2,880 k-points) on 16 vCPUs (AMD EPYC).", "r²SCAN+rVV10 single point (6 atoms, 648 k-points): 30 s on 4 vCPUs (Intel Xeon).", "Together these used 21 vCPU-minutes."]}}